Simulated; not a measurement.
{"formula": "SrAu2P4", "space_group": "Fddd", "property": "surface energy and band edges", "of": {"face": "(0 1 3)", "termination": "half a plane of SrAu2, with P at 0.73 Å beneath it as cut"}, "method": {"name": "r²SCAN on a slab, with HSE06 for the band edges that are marked so", "program": "dft", "known_error": "In our tests on ten faces, ionisation energies were on average 0.4 eV off in HSE06 and 0.8 in r²SCAN, and up to 1.1 and 1.7 too low (MgO), and seven faces' affinities 0.3 and 0.4 eV off on average, and up to 0.9 and 1.2; the surface energy is untested."}, "notes": ["The band edges given are the crystal's own.", "Broken P–P bonds may be left dangling, and a face that rebonds can have a far lower energy and other band edges.", "The surface stress is rough: in our test on one face of a metal, it went from 0.8 to 1.9 N/m with the mesh and the thickness.", "The cut leaves half of one plane on each side, and a face that ends in a whole plane can have very different values.", "The cut breaks 3.7 Au–P (2.35 Å), 3.7 Sr–P (3.32 Å) and 1.8 P–P (2.22 Å) bonds per nm², besides 9.2 Sr–Au (3.28 to 3.74 Å) contacts, for the two new faces together.", "The slab is bare and stoichiometric. A learned potential (PET-OMat) chose its cut and starting positions, from which r²SCAN relaxed it, with its middle held. A reconstruction may have been missed.", "The values leave out spin–orbit coupling."], "caution": "Some of these results are doubtful; see the notes after them.", "structure": {"origin_choice": 2, "cell": {"a": 6.182, "b": 9.184, "c": 21.999}, "sites": [["Sr", "8a", 0.125, 0.125, 0.125], ["Au", "16g", 0.125, 0.125, 0.2949], ["P", "32h", 0.0551, 0.014, 0.5476]], "relaxed_in": "r²SCAN", "starting_structure": "a calculated one, made by putting other elements into a structure from the Materials Project or the Crystallography Open Database and relaxing it with the learned potential PET-OMat", "slab": {"atoms": 84, "thickness_A": 17.2, "surface_cell": {"a": 6.18, "b": 17.63, "gamma": 90.0}}}, "values": {"surface_energy_J_per_m2": 0.65, "ionisation_energy_eV": 4.03, "electron_affinity_eV": 3.87, "ionisation_energy_hse06_eV": 4.2, "electron_affinity_hse06_eV": 3.81, "work_function_eV": 4.14, "gap_at_face_eV": 0.0, "tensile_surface_stress_averaged_over_directions_N_per_m": 0.3, "outer_atoms_move_out_from_slab_middle_A": {"Sr": -0.51, "Au": -0.48}}, "ground_state": {"method": "r²SCAN", "program": "dft", "energy_above_hull_meV_per_atom": 22, "magnetic_order": "none"}, "notes_on_the_results": {"notes": ["Relaxing forms new Au–P bonds of 2.34 Å in place of severed ones.", "It moves Au atoms by up to 1.0 Å, so the values are of a face that has rearranged, and may no longer end as it was cut.", "The face has states of its own at the Fermi level. Moments or a larger reconstruction could open a gap and lower the energy.", "In the slab's middle the Fermi level lies 0.1 eV under the crystal's gap. In a thick crystal, charge would pass between the face and the inside and bend the bands, so the ionisation energy and the affinity may be too low by about as much.", "HSE06 was run on a mesh that is coarse for a slab with no gap, so its band edges are less sure.", "Another cut of this face gives 0.59 J/m².", "The remaining notes are on the crystal's structure and ground state.", "In r²SCAN, a gap as narrow as this crystal's is often half the real one, or less."]}, "run_times": {"this_property": ["The learned potential PET-OMat, first guess at the structure, which DFT may not use (14 atoms): 9 s on 4 vCPUs (Intel Xeon).", "The learned potential PET-OMat, screening and relaxations of candidate slabs, 3 runs (at most 128 atoms): from 1.9 min (1 face) to 12 min (13 faces) on 16 vCPUs, summing to 16 min.", "r²SCAN relaxation in a fixed cell (28 atoms, 12 k-points, cell with vacuum, 5 steps): 4 s on one H100 GPU.", "r²SCAN relaxation in a fixed cell, 8 runs (cell with vacuum): from 45 s (56 atoms, 12 k-points, 5 steps) to 3.3 min (56 atoms, 8 k-points, 17 steps) on 16 vCPUs, summing to 15 min.", "r²SCAN single point, 4 runs: from 29 s (28 atoms, 6 k-points, cell with vacuum) to 54 s (28 atoms, 80 k-points) on 4 vCPUs, summing to 2.9 min.", "r²SCAN single point, 10 runs: from 11 s (56 atoms, 3 k-points, cell with vacuum) to 3.3 min (84 atoms, 36 k-points, cell with vacuum) on 16 vCPUs, summing to 11 min.", "r²SCAN single point with band energies, 2 runs (cell with vacuum): 94 s (56 atoms, 20 k-points, bands at 14 k-points) and 4.5 min (84 atoms, 10 k-points, bands at 17 k-points) on 16 vCPUs (Intel Xeon).", "r²SCAN single point with band energies, 2 runs (14 atoms, bands at 1 k-point): 13 s (75 k-points) and 15 s (72 k-points) on 4 vCPUs (Intel Xeon).", "HSE06 single point with band energies, 3 runs (14 atoms, 75 k-points): from 43 s (bands at 5 k-points) to 61 s (bands at 16 k-points) on 16 vCPUs (AMD EPYC), summing to 2.6 min.", "HSE06 single point, 3 runs (cell with vacuum): from 92 s (28 atoms, 6 k-points) to 8.6 min (56 atoms, 8 k-points) on 16 vCPUs (Intel Xeon), summing to 15 min.", "Together these used 18 vCPU-hours and 4 s of an H100.", "These runs were for 4 cuts of its faces together."]}}